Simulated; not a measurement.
{"formula": "SbO2", "space_group": "C2/c", "property": "point defect", "of": {"defect": "Cl on O's site", "site": ["O", "8f", 0.1924, 0.4483, 0.6761]}, "method": {"name": "r²SCAN supercell at one k-point, searched from several starting structures in PBEsol, corrected for its size, and set against HSE06's band edges", "program": "VASP 6.6.1, with our DFT code for the band edges and the permittivity, and pydefect 0.10.1 for the correction"}, "notes": ["Charges from +1 to −1 were calculated, in a supercell of 72 atoms whose images lie 10.2 Å apart. There, at one mean-value k-point, away from Γ, VASP relaxed eleven defect structures with PBEsol, and then, with r²SCAN, the best at each charge that the defect held. A relaxation stops, often at its first step in the second functional, once it is predicted to gain under 4 meV more in the first or 8 meV in the second, and that gain is counted. One that runs out of steps may have up to 50 meV left. The size correction (after Kumagai and Oba) uses a static permittivity of 12 to 31 by axis. Of two sites it is on the one that is lowest at a charge of +1, by 0.15 eV in PBEsol. Its other charges were started only there, and on another site its levels may differ.", "Cl₂ and O₂ are taken as no richer than at 1000 K and 1 bar, and all else is at 0 K.", "The remaining notes are on the crystal's structure and ground state.", "The gap in r²SCAN is typically 20 to 30% too narrow, by our tests."], "caution": "Some of these results are doubtful; see the notes after them.", "values": {"host_band_gap_eV": 3.51, "stable_charges": null, "transition_levels": [{"charges": "+1/0", "above_valence_band_eV": null, "below_conduction_band_eV": null}, {"charges": "0/-1", "above_valence_band_eV": null, "below_conduction_band_eV": null}], "formation_energy_with_fermi_level_at_valence_band_top_eV": {"+1": 0.33, "0": null, "-1": 6.66}, "formation_energy_with_fermi_level_in_mid_gap_eV": 2.09, "growth_for_these_energies": {"favours_the_defect": "most", "chemical_potentials_from_elements_at_0_K_eV": {"Cl": -1.2, "O": -1.82}, "in_equilibrium_with": ["Cl₂ gas at 1000 K and 1 bar", "solid Sb₄O₅Cl₂ from the Materials Project"]}, "unpaired_electrons": {"+1": 0, "0": 1, "-1": 0}}, "structure": {"cell": {"a": 12.127, "b": 4.864, "c": 5.406, "beta": 104.21}, "sites": [["Sb", "4c", 0.25, 0.25, 0], ["Sb", "4e", 0, 0.2124, 0.25], ["O", "8f", 0.0938, 0.0876, 0.9657], ["O", "8f", 0.1924, 0.4483, 0.6761]], "relaxed_in": "r²SCAN", "starting_structure": "a measured one from the Crystallography Open Database"}, "ground_state": {"method": "r²SCAN", "program": "our DFT code", "energy_above_hull_meV_per_atom": 0, "magnetic_order": "none"}, "notes_on_the_results": {"notes": ["Aligned by the mean electrostatic potential, HSE06's valence-band top lies 0.49 eV below r²SCAN's, and its conduction-band bottom 0.28 eV above r²SCAN's, whose gap is 2.73 eV with the supercell's settings. These values leave out spin–orbit coupling, which hardly changes the ground state's gap. Unless it is said below, a deep level stays put while those edges move, so its depth changes by that edge's shift.", "The charges' crossing (+1/−1) lies 3.16 eV above the valence-band top.", "At a charge of +1, it has 3 Sb at 2.40 to 2.88 Å and 5 O at 2.75 to 2.90 Å, where O had 3 Sb at 1.97 to 3.07 Å and 4 O at 2.67 to 2.82 Å, and lies 0.3 Å off the site. At a charge of −1, it has 2 Sb at 2.33 to 2.57 Å and 3 O at 2.78 to 2.84 Å, where O had 2 Sb at 1.97 Å and 3 O at 2.67 to 2.97 Å, and lies 0.3 Å off the site. At a charge of 0 the defect has the localised electron. 31% of its orbital is on one Sb, with 43% in all on five O and 7% on one Cl nearby. The Sb's 5 bonds to O, of 1.90 to 2.01 Å, lengthen by between 0.05 and 0.14 Å, and its bond to Cl, of 2.40 Å, lengthens by 0.10 Å. Another bond of 2.38 Å, between one O and one Sb, shortens by 0.18 Å.", "The following capture's numbers are only for information, and aren't settled, since the energy of one of its two charges isn't. At a charge of 0 the defect can capture a hole from the valence-band top, which frees 2.98 eV. The atoms then move, by 2.4 amu^½ Å in mass-weighted distance, and give 1.10 eV to phonons, so the emission peaks at 1.88 eV. Of that relaxation, 0.30 eV is the correction for the cell's size, mostly for the ions' polarisation beyond it. The motion and its forces are only those within the cell. By the forces that set off that motion, the phonons' mean energy is 71 meV, and so the Huang–Rhys factor is 16. That makes the band 0.66 eV wide at half its height in the cold, and 0.70 eV at 300 K. The two states' parabolas cross 0.80 eV up, which is the classical barrier to capture without light. Any error in HSE06's gap passes into these energies.", "At a charge of 0 the electron is loosely trapped. In our tests such ones came out up to 1.1 eV deeper than in HSE06, so that charge's energy and levels aren't settled.", "These numbers aren't settled, and are only for information. The charges that came out stable are +1, 0 and −1. With the Fermi level at the valence-band top, the formation energy came out at 3.31 eV at a charge of 0. A localised carrier's energy is from an orbital of the distorted cell without it, and moves with its band edge from r²SCAN to HSE06. Counted from the valence-band top, the runs put the level (+1/0) at 2.98 eV and the level (0/−1) at 3.35 eV.", "Only the nearest neighbours are listed, so longer bonds may be left out. HSE06 often makes so wide a gap too narrow, by a few tenths of an eV or, in the widest, by over 2 eV, so levels may lie further from one edge or both than is given, and one just inside the true gap may be missed. The edges' error also passes into the formation energies of charged states, and of those with a shallow or localised carrier."], "on_the_method": {"known_error": "Twenty donors' levels were 0.15 eV from measured ones on average, but the seven deeper than 0.1 eV were 0.4 off and the worst 1.4; formation energies were 0.5 eV off for Schottky and Frenkel pairs, nearly all in halides, and a like calculation of neutral oxygen vacancies was 0.8 eV off."}}, "run_times": {"this_property": ["Our DFT code, r²SCAN single point (12 atoms, 60 k-points): 4 s on 4 vCPUs (AMD EPYC).", "Our DFT code, HSE06 single point with band energies (12 atoms, 60 k-points, bands at 3 k-points): 2.5 min on 16 vCPUs (Intel Xeon).", "Our DFT code, r²SCAN single point with band energies (12 atoms, 120 k-points, bands at 4 k-points): 8 s on 4 vCPUs (AMD EPYC).", "Our DFT code, r²SCAN DFPT Γ-point phonons, permittivity and Born charges with their ground state (12 atoms, 100 k-points, further k-points of its own for the field's response): 26 s on 16 vCPUs (AMD EPYC).", "pydefect, finite-size charge corrections, 17 runs: 1 to 3 s each on 4 vCPUs (AMD EPYC), summing to 34 s.", "Its runs, timed or not, include those on the perfect crystal, and any on an element, but not those behind its hull of competing phases."]}}